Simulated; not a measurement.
{"formula": "SrCa2FeH8", "space_group": "P-3m1", "property": "relaxed structure and formation energy", "method": {"name": "r²SCAN", "program": "dft", "known_error": "On compounds other than oxides and halides in our tests, it missed measured formation enthalpies by 0.06 eV per atom and volumes by 1.6% on average. Its competing phases and elements may have used any of our builds. Put on one zero, their energies agreed within 0.13 meV per atom in nine of ten, but about one magnetic run in fifty ended in another state."}, "notes": ["A learned potential took the relaxation's first steps, and DFT finished it. No distortion of lower symmetry was looked for, except any that an order of spins or orbitals brings, so the crystal may be unstable against one.", "The hull is built from a list of measured and predicted phases of these elements, in the same method. Most of those were relaxed by a learned potential and then loosely by DFT, which in a few left the potential's cell as it was.", "In our tests the cohesive energies of 22 transition metals missed by 0.4 eV per atom on average, and a compound carries its elements' errors in proportion.", "The formation energy leaves out zero-point energy, which matters with so much hydrogen.", "A label such as H1 counts that element's sites, in the structure's order.", "Our list of phases has no other structure of this formula, so none was compared.", "The gap in r²SCAN is typically 20 to 30% too narrow, by our tests."], "values": {"formation_energy_eV_per_atom": -0.557, "energy_above_hull_meV_per_atom": 62, "cohesive_energy_eV_per_atom": 3.0, "band_gap_eV": 2.34, "gap_is_direct": false, "least_direct_gap_eV": 2.38, "density_g_per_cm3": 2.8, "volume_Å3_per_atom": 11.46, "magnetic_order": "none", "dimensions_of_bonding": 3, "is_polar": false, "nearest_neighbours_Å": {"Fe–H": 1.6, "Ca–H": 2.2, "Sr–H": 2.78}, "neighbours": {"Sr": "12 H (6 at 2.78 and 6 at 2.80 Å) [distorted SrH₁₂ icosahedron]", "Ca": "10 H (1 at 2.20, 3 at 2.40 and 6 at 2.42 Å)", "Fe": "6 H at 1.60 Å [FeH₆ octahedron]", "H1": "1 Ca at 2.20 Å and 3 Sr at 2.80 Å", "H2": "1 Fe at 1.60 Å, 3 Ca (1 at 2.40 and 2 at 2.42 Å) and 1 Sr at 2.78 Å"}, "shortest_distances_of_other_pairs_Å": {"Ca–Fe": 2.94, "Ca–Ca": 3.35, "Sr–Fe": 3.41, "Sr–Ca": 3.73}, "lowest_mixture_of_other_formulas": [{"formula": "Ca2FeH6", "space_group": "Fm-3m", "share_of_atoms": 0.75, "formation_energy_eV_per_atom": -0.606, "structure_is_from": "the Materials Project"}, {"formula": "SrH2", "space_group": "Pnma", "share_of_atoms": 0.25, "formation_energy_eV_per_atom": -0.661, "structure_is_from": "the Materials Project"}], "energy_above_that_mixture_meV_per_atom": 62}, "structure": {"cell": {"a": 4.827, "c": 6.814}, "sites": [["Sr", "1a", 0, 0, 0], ["Ca", "2d", "1/3", "2/3", 0.3641], ["Fe", "1b", 0, 0, 0.5], ["H", "2d", "1/3", "2/3", 0.0413], ["H", "6i", 0.1536, 0.8464, 0.639]], "relaxed_in": "r²SCAN", "before_relaxation": {"source": "a calculated one from the Alexandria database", "space_group": "P-3m1", "cell": {"a": 4.829, "c": 6.781}, "sites": [["Sr", "1a", 0, 0, 0], ["Ca", "2d", "1/3", "2/3", 0.3605], ["Fe", "1b", 0, 0, 0.5], ["H", "2d", "1/3", "2/3", 0.0343], ["H", "6i", 0.154, 0.846, 0.6402]]}}, "notes_on_the_results": {"notes": ["Through its 12 H, Sr shares faces with 6 Ca and 2 Fe, edges with 6 Sr, and corners with 6 Ca. Through its 10 H, Ca shares faces with 3 Sr, 3 Ca and 3 Fe, and corners with 3 Sr and 6 Ca. Through its 6 H, Fe shares faces with 2 Sr and 6 Ca.", "The formation energy is relative to fcc Sr (ferromagnetic in r²SCAN, unlike the real metal; the moments lower that metal by about 8 meV per Sr atom), fcc Ca, ferromagnetic bcc Fe and H₂ molecules.", "No moments survive from a start with parallel spins.", "The band gap is indirect, from a point near k = (0.18, 0.18, 0.5) to M. The least direct gap lies at M. Here k is in the reciprocal axes of the conventional cell."]}, "run_times": {"relaxation_and_ground_state": ["The learned potential PET-OMat, first guess at the structure, which DFT may not use (12 atoms): 9 s on 4 vCPUs (Intel Xeon).", "r²SCAN single point, 2 runs (12 atoms): 10 s (100 k-points, spin-polarised) and 12 s (288 k-points) on 4 vCPUs (Intel Xeon).", "r²SCAN relaxation (12 atoms, 100 k-points, 6 steps): 10 s on 4 vCPUs (Intel Xeon).", "r²SCAN single point with band energies, 3 runs (12 atoms, 100 k-points): from 7 s (bands at 36 k-points) to 15 s (bands at 69 k-points) on 4 vCPUs (Intel Xeon), summing to 33 s.", "Together these used 4.9 vCPU-minutes."]}}